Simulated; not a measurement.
{"formula": "SrSnF4", "space_group": "P4/mmm", "property": "lattice thermal conductivity", "of": {"temperature_K": 300}, "method": {"name": "harmonic phonons by finite displacements in r²SCAN", "program": "Our DFT code for the forces and phonopy 4.13 for the interpolation, with our own scripts for the force constants and sums", "known_error": "In our tests of r²SCAN, 11 of 136 crystals with a measured structure had an imaginary mode, and in 7 crystals whose lowest mode was at 20i to 73i cm⁻¹, VASP's lay within 9 cm⁻¹ of it."}, "notes": ["The values leave out spin–orbit coupling.", "The remaining notes are on the crystal's structure and ground state.", "The gap of a halide in r²SCAN is typically 25 to 35% too narrow, by our tests."], "caution": "Some of these results are doubtful; see the notes after them.", "structure": {"cell": {"a": 4.107, "c": 5.799}, "sites": [["Sr", "1a", 0, 0, 0], ["Sn", "1d", 0.5, 0.5, 0.5], ["F", "4i", 0, 0.5, 0.2484]], "relaxed_in": "r²SCAN", "starting_structure": "a calculated one from the Alexandria database"}, "values": {"conductivity_W_per_m_K": null}, "ground_state": {"method": "r²SCAN", "program": "our DFT code", "energy_above_hull_meV_per_atom": 80, "magnetic_order": "none"}, "notes_on_the_results": {"notes": ["No conductivity was calculated, since the Boltzmann equation needs every phonon to be real.", "There are imaginary modes at 10 of the 10 wavevectors that were calculated. The lowest calculated mode is 133i cm⁻¹ at M. It has 56% of its kinetic energy on F and 44% on Sn. F moves furthest. So the crystal would distort at 0 K, unless zero-point motion prevents it. Heat can make such a structure stable, which harmonic phonons can't show.", "The remaining notes are on the crystal's structure and ground state.", "Another structure of this formula, one built by analogy with a form of BaSnF₄, in space group P4/nmm, lies 53 meV per atom below the crystal."]}, "run_times": {"this_property": ["Our DFT code, r²SCAN single point, 20 runs: from 4 s (6 atoms, 256 k-points) to 35 s (12 atoms, 128 k-points) on 4 vCPUs, summing to 5.5 min.", "Our DFT code, r²SCAN single point, 17 runs (24 atoms, 64 k-points): 17 to 29 s each on 16 vCPUs (Intel Xeon), summing to 6.3 min.", "Our DFT code, r²SCAN DFPT permittivity and Born charges with their ground state (6 atoms, 96 k-points, further k-points of its own for the field's response): 7 s on 4 vCPUs (AMD EPYC).", "phonopy, phonon spectrum and thermal properties from given force constants (6 atoms): 3 s on 4 vCPUs (AMD EPYC).", "phonopy, phonon density of states from given force constants (6 atoms): 3 s on 4 vCPUs (AMD EPYC).", "Together these used 2.1 vCPU-hours."]}}